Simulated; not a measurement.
{"formula": "C10H6Br2Cl2CuF2N2", "space_group": "P2_1/c", "property": "Bader charges", "method": {"name": "r²SCAN+rVV10, with Bader's analysis of the density", "program": "our DFT code", "known_error": "In our tests on over 100 crystals, our DFT code's and VASP's mean charges of an element differed by 0.01 e in the median, and by about 0.3 e at most, in perchlorates, where our DFT code's match a calculation with all the electrons."}, "notes": ["Sites are numbered by element in the order of the structure's list, and are given only where an element's atoms differ by 0.05 e or more.", "A Bader charge is not an oxidation state: in a salt it's usually smaller, and in an alloy it also counts how the atoms share the space.", "Our own script averages the atoms' charges, and gives any maximum of the density on a bond between two like atoms of a non-metal or metalloid to those atoms.", "The remaining notes are on the crystal's structure and ground state.", "r²SCAN binds monovalent Cu in halides too weakly against divalent Cu and the metal, by 0.3 to 0.5 eV for each Cu atom in our tests against measurement. So it makes the real CuCl, CuBr and CuI unstable, and halides with less Cu too stable.", "Without a U, the gap in r²SCAN+rVV10 of a compound with moments on an open d shell can be several times too narrow.", "r²SCAN+rVV10 can choose the wrong magnetic order, or give one to a crystal that really has none."], "caution": "The crystal's structure or ground state is in some doubt; see the notes after the results.", "values": {"mean_charges_e": {"Cu": 1.02, "C": 0.34, "N": -1.31, "H": 0.14, "Br": -0.01, "Cl": -0.63, "F": -0.69}, "charges_of_unlike_sites_e": {"C1": 0.52, "C2": 0.04, "C3": 0.03, "C4": 0.57, "C5": 0.55}, "mean_basin_volumes_Å3": {"Cu": 11.9, "C": 9.8, "N": 11.8, "H": 5.8, "Br": 33.0, "Cl": 32.3, "F": 15.9}}, "structure": {"cell": {"a": 5.886, "b": 11.82, "c": 9.817, "beta": 104.26}, "sites": [["Cu", "2a", 0, 0, 0], ["C", "4e", -0.0021, 0.2285, 0.0956], ["C", "4e", 0.0502, 0.1573, 0.6141], ["C", "4e", 0.2205, 0.1132, 0.5533], ["C", "4e", 0.2617, 0.2014, 0.9597], ["C", "4e", 0.3269, 0.1863, 0.4781], ["N", "4e", 0.0962, 0.1606, 0.0184], ["H", "4e", 0.0395, 0.6055, 0.8242], ["H", "4e", 0.274, 0.0255, 0.5664], ["H", "4e", 0.3477, 0.1436, 0.9025], ["Br", "4e", 0.2153, 0.6586, 0.3151], ["Cl", "4e", 0.3129, 0.5413, 0.6797], ["F", "4e", 0.5015, 0.15, 0.4243]], "relaxed_in": "r²SCAN+rVV10", "starting_structure": "a measured one from the Crystallography Open Database"}, "ground_state": {"method": "r²SCAN+rVV10", "program": "our DFT code", "energy_above_hull_meV_per_atom": 288, "magnetic_order": "ferromagnetic", "kind_of_order_is_decided_in_this_method": false}, "notes_on_the_results": {"notes": ["The remaining notes are on the crystal's structure and ground state.", "Its cell's c ends 6% shorter than in the measured structure from which it began. The calculation leaves out thermal and zero-point expansion.", "The magnetic order is undecided, since the lowest states are too close to rank with confidence."]}, "run_times": {"this_property": ["Our DFT code, r²SCAN+rVV10 single point with Bader charges (50 atoms, 96 k-points, spin-polarised): 80 s on 16 vCPUs (AMD EPYC)."]}}